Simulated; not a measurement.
{"formula": "Sc3IrPd2Sn3", "space_group": "P-62m", "property": "optical response and colour of a metal", "method": {"name": "r²SCAN", "program": "dft", "known_error": "In our tests on 21 metals, its reflectance near 633 nm missed the measured one by 4 percentage points in the median, but by 19 to 28 in copper, TiN and AuAl₂, and in an earlier test by 38 in VN."}, "notes": ["The spectrum is that of independent particles, without local fields or spin–orbit coupling. The free electrons' damping isn't calculated, but taken as 0.1 eV. The transitions between bands are smeared by 0.1 eV, and their lifetimes, which would smooth peaks and dips, are left out.", "A reflectance is a flat surface's at normal incidence, and the colour is that of its mirror reflection in daylight. They and ε are means over polarisations. The film is free-standing and has that mean ε, and the sunlight is AM1.5G. The sphere is far smaller than the wavelength, and a value for a range is a mean over photon energy. The dip is the lowest clear local minimum from 390 to 750 nm, and its place is only rough.", "The lowest plasmon is taken as the first energy at which ε₁ rises through zero with an ε₂ under 2, or under 5 if that zero is sharp. The strongest peak of energy loss can lie far higher. Over 8 eV ε₁ often grazes zero, so the plasmon can be many eV wide, and another zero could have counted. Its energy hasn't been tested against measurement."], "caution": "Some of these results are doubtful; see the notes after them.", "structure": {"cell": {"a": 7.48, "c": 3.589}, "sites": [["Sc", "3f", 0.3876, 0, 0], ["Ir", "1a", 0, 0, 0], ["Pd", "2d", "1/3", "2/3", 0.5], ["Sn", "3g", 0.7269, 0, 0.5]], "relaxed_in": "r²SCAN", "starting_structure": "a calculated one from the Open Quantum Materials Database"}, "values": {"unscreened_plasma_energy_of_free_electrons_eV": 3.09, "least_unscreened_plasma_energy_over_polarisations_eV": 1.36, "polarisation_of_plasmon_and_onset": "along c", "lowest_plasmon_eV": 14.07, "interband_onset_eV": null, "reflectance_percent": {"450 nm": 43, "550 nm": 55, "633 nm": 53, "650 nm": 52}, "permittivity_at_633_nm": {"ε1": 15, "ε2": 27}, "dip_in_reflectance": {"wavelength_nm": 430, "reflectance_percent": 42}, "interband_ε2": {"0.5 eV": 3.4, "0.75 eV": 3.6, "1 eV": 11, "1.25 eV": 21, "1.5 eV": 19, "2 eV": 28, "3 eV": 16, "5 eV": 9.1}, "colour_CIELAB": {"L*": 78, "a*": -4, "b*": 10, "C*": 11}, "sunlight_absorbed_by_an_opaque_piece_percent": 49, "daylight_through_a_10_nm_film_percent": 18, "width_of_hyperbolic_range_eV": 0.51, "absorption_of_a_small_sphere_in_water_um2_per_um3": {"400 to 700 nm": 12, "700 to 1350 nm": 3.9}, "mean_interband_ε2_from_800_to_2500_nm": 12}, "ground_state": {"method": "r²SCAN", "program": "dft", "energy_above_hull_meV_per_atom": 0, "magnetic_order": "none"}, "notes_on_the_results": {"notes": ["The free electrons' plasma energy is 3.09 eV (1.4 across c and 5.0 along c). The plasmon is given for light polarised along c, where the crystal conducts best. That polarisation's ε₁ first rises through zero at 0.98 eV, but with an ε₂ of 6.2 that is too damped to count as a plasmon. The lowest zero that is sharp, or has little loss, is the plasmon at 14.07 eV.", "Up to 8 eV, the mean ε₂ of the transitions between bands has local peaks of 29 at 2.0 eV and 19 at 3.2 eV. For light polarised along c, the ε₂ of the transitions between bands is already over 1 at 0.3 eV, the lowest energy that is looked at, so no onset is given. A clear window, in which it stays under 1 just above the plasmon, is looked for only where the plasmon lies under 5 eV.", "At 633 nm, depending on the polarisation, it reflects 56% across c and 47% along c, a contrast of 9 points.", "Between 0.5 and 5 eV, a small sphere of it in water absorbs with its most prominent peak at 0.94 eV, where its cross-section for each volume is 6.1 μm² per μm³ and ε is −3.6 + 6.1i for the polarisation that absorbs most. By 5 eV that cross-section has risen further, to 60. The sphere's plasmon needs ε₁ near −3.5 and a small ε₂.", "From 0.40 eV to 0.91 eV the crystal is hyperbolic: ε₁ is negative for one polarisation and positive for another, and in both larger in size than ε₂. The loss matters least at 0.55 eV, where ε is 19 + 4.3i across c and −63 + 17i along c. Its lower end is set by the positive ε₁, and just beyond it ε is 7.9 + 9.3i across c. Its upper end is set by the negative ε₁, and just beyond it ε is −5.3 + 6.1i along c.", "Its free electrons move almost only along one direction. Such a metal often opens a gap by a Peierls distortion, which needs a larger cell or less symmetry than the relaxation allows."]}, "run_times": {"this_property": ["r²SCAN single point with independent-particle optics (9 atoms, 432 k-points, 147 bands, k·p interpolation between the k-points): 1.8 min on 4 vCPUs (AMD EPYC)."]}}